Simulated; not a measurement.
{"formula": "CrRhCl6", "space_group": "C2", "property": "orbital make-up of the electronic states", "method": {"name": "r²SCAN+U+rVV10 (U = 1 eV on Cr), with Löwdin's projections of the states", "program": "our DFT code", "known_error": "In our tests on eleven compounds of Cr to Ni, VASP's U, which acts on other orbitals than our DFT code's, gave the d states 1 to 9 points more of the valence edge, in one made the lowest empty state another band's, and moved the d states' centre up by up to 0.4 eV and the anion's p down by up to 0.6 in the five where those were compared, while another choice of orbitals often changes a share by 10 to 60% of itself."}, "notes": ["Our DFT code projects the states on free atoms' orbitals, made orthogonal by Löwdin's method, and our own script averages over energy, so counts and shares are approximate.", "A shell's centre is the mean energy of the middle 80% of its filled states, over all its element's atoms, and its marks are the means around their 10% and 90% points. Its count includes its share of the bonds, so a formally empty shell has one too.", "Energies are from the valence-band top, and states are counted down to −12 eV, or −17 for Cr 3d and Cl 3p. A shell may have gaps between its marks, so its centre is a mean and needn't be a level. Weight in a distant band can pull a mark far out, and the centre too.", "The U lowers the filled states of the shell that it acts on and raises the empty ones, so these figures depend on its size.", "The shares of the highest filled and the lowest empty state are means over any states that are degenerate with them. Those within 0.3 eV can differ, since a flatter band nearby can outweigh that state.", "The rest of the states lies in shells that aren't named, such as most elements' outer s, or in no orbital, as between the atoms. Most metals' empty p shells aren't projected on, so their neighbours' counts and shares take in part of that weight.", "The remaining notes are on the crystal's structure and ground state.", "In our tests on five chlorides and bromides, the gap in r²SCAN with a U was up to 1.5 eV too narrow.", "r²SCAN+U+rVV10 can choose the wrong magnetic order, or give one to a crystal that really has none."], "caution": "The crystal's structure or ground state is in some doubt; see the notes after the results.", "structure": {"cell": {"a": 5.947, "b": 10.295, "c": 6.054, "beta": 108.37}, "sites": [["Cr", "2a", 0, 0, 0], ["Rh", "2a", 0, 0.3332, 0], ["Cl", "4c", 0.2236, 0.167, 0.2335], ["Cl", "4c", 0.2516, 0.9914, 0.7685], ["Cl", "4c", 0.2503, 0.3414, 0.7686]], "relaxed_in": "r²SCAN+U+rVV10 (U = 1 eV on Cr)", "starting_structure": "a calculated one from the Open Quantum Materials Database"}, "values": {"filled_shells": {"Cr 3d": {"electrons_per_atom": 4.5, "centre_eV": -2.72, "lower_mark_eV": -5.8, "upper_mark_eV": -1.0}, "Rh 4d": {"electrons_per_atom": 7.6, "centre_eV": -2.17, "lower_mark_eV": -4.8, "upper_mark_eV": -0.2}, "Cl 3p": {"electrons_per_atom": 5.3, "centre_eV": -2.93, "lower_mark_eV": -4.8, "upper_mark_eV": -1.0}}, "shares_within_0.3_eV_of_the_valence_band_top_percent": {"Rh 4d": 51, "Cl 3p": 46, "Cr 3d": 2, "the rest": 1}, "shares_within_0.3_eV_of_the_conduction_band_bottom_percent": {"Cl 3p": 40, "Rh 4d": 37, "Cr 3d": 18, "the rest": 5}, "shares_of_the_highest_filled_state_percent": {"Cl 3p": 51, "Rh 4d": 45, "Cr 3d": 4, "the rest": 1}, "shares_of_the_lowest_empty_state_percent": {"Rh 4d": 35, "Cl 3p": 32, "Cr 3d": 25, "the rest": 8}, "other_spins_edge_below_the_valence_band_top_eV": 0.05, "other_spins_edge_above_the_conduction_band_bottom_eV": 0.04, "top_and_bottom_have_opposite_spins": false}, "ground_state": {"method": "r²SCAN+U+rVV10", "program": "our DFT code", "energy_above_hull_meV_per_atom": 4, "magnetic_order": "ferromagnetic", "kind_of_order_is_decided_in_this_method": false}, "notes_on_the_results": {"notes": ["The remaining notes are on the crystal's structure and ground state.", "The magnetic order is undecided, since the lowest states are too close to rank with confidence."]}, "run_times": {"this_property": ["Our DFT code, r²SCAN+U+rVV10 single point with density of states (8 atoms, 5×5×5 k-mesh, 1,210-point k-mesh for the density of states, spin-polarised): 34 s on 16 vCPUs (AMD EPYC)."]}}